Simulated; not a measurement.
{"formula": "AcNiRuO6", "space_group": "P312", "property": "Mössbauer parameters", "of": {"nucleus": "99Ru"}, "method": {"name": "r²SCAN", "program": "dft", "known_error": "In our tests its isomer shifts missed 11 measured ones by 0.06 mm/s on average, of a range of 1.9."}, "notes": ["The parameters are for atoms at rest. Velocities are for the γ ray of 89.4 keV. They are calculated without the U, on the structure and in the magnetic order that r²SCAN+U gave. The coupling is eQVzz, for the excited level's tabulated quadrupole moment Q of +231 mb (Stone, IAEA, INDC(NDS)-0833, 2021).", "The hyperfine field rests on the calculated magnetic order, leaves out its orbital and dipolar parts, which can be as large, and isn't given as a value. In our tests on two oxides, with parallel spins, it was 0.9 and 2.9 times the measured one.", "The isomer shift is against Ru metal, from the density at the nucleus by a straight line that is fitted to the measured shifts of 11 sites. Four of those are complex ions, which we calculated in salts of our own choice. We haven't compared this nucleus's calculated couplings with measured ones.", "The gradients are those of the magnetic state, whose order, uneven filling of the orbitals or slight distortion can give a site a gradient or an asymmetry that the structure's symmetry forbids.", "The gradient at Ru depends on how its open d shell is filled, which spin–orbit coupling, left out here, can change. In our tests on four salts of Fe with nearly degenerate d orbitals, the splittings were mostly 1.6 to 3 times too large.", "The remaining notes are on the crystal's structure and ground state.", "The magnetic orders were compared without spin–orbit coupling, which is strong on Ru, and can change which is lowest.", "r²SCAN+U can choose the wrong magnetic order, or give one to a crystal that really has none."], "caution": "The crystal's structure or ground state is in some doubt; see the notes after the results.", "structure": {"cell": {"a": 5.047, "c": 5.38}, "sites": [["Ni", "1a", 0, 0, 0], ["Ac", "1d", "1/3", "2/3", 0.5], ["Ru", "1e", "2/3", "1/3", 0], ["O", "6l", 0.3227, 0.0378, 0.8028]], "relaxed_in": "r²SCAN+U (U = 2.4 eV on Ni)", "starting_structure": "a calculated one from the Alexandria database"}, "values": {"sites": {"Ru": {"isomer_shift_mm_per_s": 0.09, "quadrupole_coupling_mm_per_s": 0.33, "Vzz_1e21_V_per_m2": 4.32, "asymmetry": 0, "Vzz_axis": "along c", "contact_hyperfine_field_T": null}}}, "ground_state": {"method": "r²SCAN+U", "program": "dft", "energy_above_hull_meV_per_atom": 23, "magnetic_order": "antiferromagnetic"}, "notes_on_the_results": {"notes": ["At Ru the calculation gives a contact hyperfine field of size 47.2 T.", "By Löwdin's projections, Ru's d orbitals hold 5.95 electrons, and dxy + dx²−y² − (dxz + dyz)/2 − dz² is +0.03, with z along the axis of Vzz. These counts move charge from anions to cations, so they compare only between sites with like neighbours, and to about 0.03 electron. A positive imbalance makes Vzz more positive, but uneven p orbitals, which aren't counted, often outweigh it.", "The remaining notes are on the crystal's structure and ground state.", "The crystal has moments on Ru, which has no U, and in our tests on such compounds the gap in r²SCAN+U was typically a third of HSE06's."]}, "run_times": {"this_property": ["r²SCAN single point (18 atoms, 48 k-points, spin-polarised): 37 s on 4 vCPUs (Intel Xeon).", "r²SCAN single point, 2 runs (18 atoms, 256 k-points, spin-polarised): 30 to 31 s each on 16 vCPUs (Intel Xeon).", "r²SCAN single point with electric field gradients (18 atoms, 256 k-points, spin-polarised): 27 s on 16 vCPUs (Intel Xeon).", "Together these used 26 vCPU-minutes."]}}